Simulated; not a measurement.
{"formula": "RuIn3", "space_group": "P4_2/mnm", "property": "relaxed structure and ground state", "method": {"name": "rev-vdW-DF2", "program": "VASP 6.6.1", "in_general": "The crystal is relaxed with density functional theory in VASP, a plane-wave PAW code, using rev-vdW-DF2, a nonlocal van der Waals functional, with spin. DFT starts from a learned potential's guess (PET-MAD or PET-OMat) where that lies near the starting structure, and from the starting structure too where the guess goes far. A few collinear magnetic orders are tried wherever a moment survives, and the relaxation keeps the starting symmetry unless such an order lowers it. All this is at 0 K, for perfectly ordered crystals, without zero-point energy, spin–orbit coupling or a Hubbard U. VASP gives the energies, forces and stresses, and our own optimiser moves the atoms and the cell, with the stress corrected for the finite cutoff."}, "structure": {"cell": {"a": 7.041, "c": 7.302}, "sites": [["Ru", "4f", 0.1545, 0.1545, 0], ["In", "4c", 0, 0.5, 0], ["In", "8j", 0.3442, 0.3442, 0.2623]], "relaxed_in": "rev-vdW-DF2", "starting_structure": "a calculated one from the Materials Project", "before_relaxation": {"space_group": "P4_2/mnm", "cell": {"a": 7.029, "c": 7.314}, "sites": [["Ru", "4f", 0.1559, 0.1559, 0], ["In", "4c", 0, 0.5, 0], ["In", "8j", 0.3447, 0.3447, 0.2635]]}}, "values": {"volume_Å3_per_atom": 22.63, "density_g_per_cm3": 8.17, "formation_energy_eV_per_atom": -0.118, "band_gap_eV": 0.19, "least_direct_gap_eV": 0.55, "magnetic_order": "none"}, "notes_on_the_results": {"notes": ["Relaxed RuIn₃: space group P4_2/mnm, 16 atoms in the primitive cell, 22.63 Å³ per atom, 8.17 g/cm³", "Neighbours: Ru has 8 In (2 at 2.66, 2 at 2.69 and 4 at 2.79 Å) and 1 Ru at 3.08 Å. In1 has 2 Ru at 2.66 Å (180° apart) and 8 In (4 at 3.18 and 4 at 3.28 Å). In2 has 3 Ru (1 at 2.69 and 2 at 2.79 Å) and 5 In (1 at 3.10, 2 at 3.18 and 2 at 3.28 Å).", "Formation energy: −0.118 eV per atom, from hcp Ru (space group P6_3/mmc) and tetragonal In (space group I4/mmm).", "Magnetism: no moments survive from a start with parallel spins.", "Band gap (rev-vdW-DF2): 0.19 eV, indirect, from a point near k = (0.46, 0.42, 0.5) to a point near k = (0, 0, 0.4). The least direct gap is 0.55 eV, at a point near k = (0.41, 0.41, 0). Here k is in the reciprocal axes of the conventional cell."]}, "run_times": {"this_calculation": ["VASP, rev-vdW-DF2 single point, 3 runs (16 atoms): from 1.9 min (3×3×3 k-mesh, spin-polarised, light settings) to 3.9 min (64 k-points) on 32 vCPUs, summing to 8.2 min.", "The learned potential PET-OMat, finite-difference Hessian to precondition DFT's relaxation (16 atoms): 14 s on 4 vCPUs (Intel Xeon).", "VASP, rev-vdW-DF2 relaxation (16 atoms, 36 k-points, 3 steps): 4.9 min on 32 vCPUs (Intel Xeon).", "VASP, rev-vdW-DF2 single point with band energies (16 atoms, 54 k-points, bands at 89 k-points): 10 min on 32 vCPUs (Intel Xeon).", "Together these used 13 vCPU-hours."]}}